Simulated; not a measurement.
{"fragment": "Ir(PF3)", "formula": "IrPF3", "face": "IrSi(011)", "about": "Part of a network of reactions for the thermal atomic layer deposition of IrSi on itself. The slab was cut from the crystal at rev-vdW-DF2's lattice (a = 5.556, b = 3.295, c = 6.265 Å), and is 7.4 Å thick, with its lowest 50% of atoms held and Si outermost. In rev-vdW-DF2 it had the lowest surface energy, by only 1 to 3%, of 38 endings of 9 low-index faces that aren't polar, each in its smallest cell, at chemical potentials midway between those of the film's equilibria with its two neighbouring solids. In rev-vdW-DF2's tests of this slab with Cl, CO and an adatom, a finer k-mesh than the energies' moved an energy of adsorption by up to 0.03 eV (1.6%), and more held layers by 0.07 eV (4.1%), where the percentages are of those energies' mean size.", "method": "Plane-wave PAW DFT. rev-vdW-DF2 made the structures and vibrations, from starts that learned potentials proposed, and r²SCAN+rVV10, optB88-vdW and RPBE are single points on those structures. optB88-vdW is close kin to rev-vdW-DF2, so their agreement shows little, and RPBE has no dispersion, so it binds large fragments too weakly. A star marks what is adsorbed. Each fragment is alone in its cell on a clean face, where a film that grows is crowded and rough. Energies are electronic, with no zero-point energy unless they say so. The slab is Ir48Si48, with its lowest 48 atoms held, in a cell of 1.57 nm² by 25 Å, with a dipole correction. Its k-mesh is 2×2 shifted for structures and 2×2 shifted for energies, which are extrapolated from a Gaussian smearing of 0.2 eV. Each energy had a search for lower electronic states. rev-vdW-DF2's also tested for a magnet, and the other methods have spin only where it found one. Free molecules and solids were relaxed in rev-vdW-DF2 too, in cells and meshes of their own, and each method has one cutoff for them and the slab. Atoms count as bonded within 1.22 times the sum of their covalent radii plus 0.1 Å, and hollows of different stacking aren't told apart. Wavenumbers are with the slab held still, so by the reduced mass the stretch of a bond to one of its atoms is too low, by up to about half where that atom is much the lighter.", "search": "The learned potential PET-MAD relaxed 112 starts, which were made by docking it at random sites. It then tried 96 changes to the lowest. Another learned potential relaxed 144 more starts. DFT relaxed 4 of the proposed structures.", "known_errors": ["Against 9 binding energies of H, O and small molecules on Ru, Rh and Ir, derived from measurements, the mean absolute error was 0.33 eV (29% of the mean size) in rev-vdW-DF2, 0.49 (43%) in r²SCAN+rVV10, 0.33 (29%) in optB88-vdW and 0.29 (25%) in RPBE. In rev-vdW-DF2, all of them were too strong. RPBE's error is mostly that of NH₃ and two alkanes, which it binds too weakly or not at all. In rev-vdW-DF2, 7 differences between them of over 0.2 eV (0.61 on average) were 25% off, and 100% had the right sign. So rev-vdW-DF2 missed our pass mark (0.2 eV and 25%, with differences under 50% off and 85% right in sign). Trends between faces are barely tested. No measured case had a halogen, a precursor or a large ligand, or was on Mo or a compound.", "In all 26 whole reactions that were checked against tabulated enthalpies (of metal halides, carbonyls and RuO₄), all four methods put the way from the gaseous precursor to the film too far uphill, by a mean 1.6 to 1.9 eV a molecule (47% to 57% of the mean size). Their spread doesn't show this error, and how it's shared among the steps is unknown.", "A random 75 early fragments were searched again, about three times as hard and from another seed. In rev-vdW-DF2 that found a state over 0.1 eV lower (3% of a mean formation energy) in 6 of them, by at most 0.8 eV. The larger ones among them had had about 50 to 65 starts on PET-MAD, where later ones have 112."], "first_starts_that_became_something_else_on_PET-MAD": {"Ir(PF2)* + F*": 33, "Ir(PF)* + 2 F*": 3, "Ir(PF2)F*": 1}, "formation_energy_eV": {"reaction": "Ir(solid) + 3 HF(g) + PH3(g) → Ir(PF3)* + 3 H2(g)", "rev-vdW-DF2": -2.41, "r²SCAN+rVV10": -2.76, "optB88-vdW": -2.58, "RPBE": -1.65, "range": "1.11 eV, 47% of their mean size (0.35 eV without RPBE)", "signs": "agree"}, "in_rev-vdW-DF2": {"bonded": "Ir to 4 Ir and 2 Si", "bonds_to_the_slab_Å": {"Ir1–Si(s)": [2.28, 2.51], "Ir1–Ir(s)": [2.65, 2.75, 2.84, 2.88]}, "own_bonds_Å": {"Ir1–P3": 2.17, "F2–P3": 1.58, "P3–F4": 1.58, "P3–F5": 1.58}, "bader_charge_e": -0.66, "bader_charges_e": {"Ir1": -0.69, "F2": -0.81, "P3": 2.43, "F4": -0.8, "F5": -0.79}, "work_function_eV": {"clean": 4.95, "with_it": 5.16}, "d_band_centre_of_the_bonded_atoms_when_clean_eV": -2.11, "largest_move_of_a_slab_atom_Å": 0.4, "wavenumbers_cm-1": "27 38 41 103 114 138 203 216 258 349 358 505 810 816 827", "structure_Å": "Ir1 0.00 0.00 0.86; F2 1.55 2.29 2.61; P3 0.37 1.24 2.59; F4 -0.75 2.19 3.19; F5 0.74 0.50 3.94; Si(s) -0.09 0.09 -1.65; Ir(s) 1.95 1.22 -0.87; Ir(s) -2.36 -0.24 -0.71; Ir(s) -0.35 -2.17 -0.63; Ir(s) -0.65 2.31 -0.49; Si(s) 1.89 -1.15 0.31"}, "run_times": ["a search for a fragment's poses with the learned potential PET-MAD (101 atoms): 680 s on 16 vCPUs (Intel Xeon).", "relaxations with a learned potential, and not DFT (101 atoms): 28 s on one shared H100.", "rev-vdW-DF2 relaxation of a slab, 5 runs (96 to 101 atoms): 55 to 226 s each on 16 vCPUs (AMD EPYC, Intel Xeon).", "rev-vdW-DF2 single point on a slab, with a search for lower electronic states, 3 runs (96 to 101 atoms): 29 to 308 s each on 16 vCPUs (AMD EPYC).", "r²SCAN+rVV10 single point on a slab, with a search for lower electronic states, 2 runs (96 to 101 atoms): 116 to 517 s each on 16 vCPUs (AMD EPYC, Intel Xeon).", "optB88-vdW single point on a slab, with a search for lower electronic states, 2 runs (96 to 101 atoms): 31 to 59 s each on 16 vCPUs (AMD EPYC, Intel Xeon).", "RPBE single point on a slab, with a search for lower electronic states, 2 runs (96 to 101 atoms): 21 to 34 s each on 16 vCPUs (AMD EPYC).", "rev-vdW-DF2 force constants of an adsorbate by finite differences in the DFT code (101 atoms): 673 s on 16 vCPUs (AMD EPYC)."]}